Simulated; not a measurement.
{"formula": "C11H16O5", "space_group": "P-1", "property": "Bader charges", "method": {"name": "r²SCAN+rVV10, with Bader's analysis of the density", "program": "our DFT code", "known_error": "In our tests on over 100 crystals, our DFT code's and VASP's mean charges of an element differed by 0.01 e in the median, and by about 0.3 e at most, in perchlorates, where our DFT code's match a calculation with all the electrons."}, "notes": ["Sites are numbered by element in the order of the structure's list, and are given only where an element's atoms differ by 0.05 e or more.", "A Bader charge is not an oxidation state: in a salt it's usually smaller, and in an alloy it also counts how the atoms share the space.", "Our own script averages the atoms' charges, and gives any maximum of the density on a bond between two like atoms of a non-metal or metalloid to those atoms.", "The remaining notes are on the crystal's structure and ground state.", "In a crystal of molecules, the gap in r²SCAN+rVV10 was typically 35 to 45% narrower than by G₀W₀ in our tests."], "structure": {"cell": {"a": 6.774, "b": 8.932, "c": 9.501, "alpha": 98.08, "beta": 104.15, "gamma": 104.46}, "sites": [["C", "2i", 0.0064, 0.2876, 0.1532], ["C", "2i", 0.0569, 0.697, 0.0085], ["C", "2i", 0.1034, 0.2623, 0.9174], ["C", "2i", 0.111, 0.8125, 0.6363], ["C", "2i", 0.1547, 0.3565, 0.8032], ["C", "2i", 0.1805, 0.7993, 0.7976], ["C", "2i", 0.19, 0.2145, 0.1653], ["C", "2i", 0.2871, 0.9022, 0.5831], ["C", "2i", 0.2925, 0.2695, 0.0476], ["C", "2i", 0.2921, 0.2873, 0.7244], ["C", "2i", 0.3798, 0.3834, 0.6253], ["H", "2i", 0.0162, 0.1308, 0.3848], ["H", "2i", 0.0071, 0.3546, 0.7233], ["H", "2i", 0.0252, 0.1372, 0.8599], ["H", "2i", 0.0449, 0.6943, 0.563], ["H", "2i", 0.0705, 0.4107, 0.2173], ["H", "2i", 0.1264, 0.0851, 0.1374], ["H", "2i", 0.2004, 0.1695, 0.6557], ["H", "2i", 0.2388, 0.4795, 0.8599], ["H", "2i", 0.255, 0.9181, 0.8692], ["H", "2i", 0.3017, 0.7376, 0.8119], ["H", "2i", 0.3031, 0.2464, 0.2758], ["H", "2i", 0.345, 0.9754, 0.4114], ["H", "2i", 0.3912, 0.1981, 0.018], ["H", "2i", 0.394, 0.3925, 0.0878], ["H", "2i", 0.4294, 0.2709, 0.8024], ["H", "2i", 0.4333, 0.6037, 0.4987], ["O", "2i", 0.2117, 0.6598, 0.0685], ["O", "2i", 0.2202, 0.9256, 0.4479], ["O", "2i", 0.3342, 0.5045, 0.6005], ["O", "2i", 0.4747, 0.9487, 0.6582], ["O", "2i", 0.5097, 0.3266, 0.5669]], "relaxed_in": "r²SCAN+rVV10", "starting_structure": "a measured one from the Crystallography Open Database"}, "values": {"mean_charges_e": {"C": 0.4, "H": 0.11, "O": -1.24}, "charges_of_unlike_sites_e": {"C1": -0.01, "C2": 1.04, "C3": 0.0, "C4": 0.0, "C5": 0.04, "C6": 0.04, "C7": 0.01, "C8": 1.65, "C9": 0.01, "C10": 0.0, "C11": 1.64, "H1": 0.05, "H2": 0.03, "H3": 0.02, "H4": 0.06, "H5": 0.05, "H6": -0.01, "H7": 0.05, "H8": 0.04, "H9": 0.0, "H10": 0.04, "H11": 0.03, "H12": 0.66, "H13": 0.02, "H14": 0.01, "H15": 0.1, "H16": 0.65}, "mean_basin_volumes_Å3": {"C": 7.3, "H": 5.8, "O": 17.4}}, "ground_state": {"method": "r²SCAN+rVV10", "program": "our DFT code", "energy_above_hull_meV_per_atom": 122, "magnetic_order": "none"}, "notes_on_the_results": {"notes": ["The remaining notes are on the crystal's structure and ground state.", "Its volume ends 10% smaller than in the measured structure from which it began. The calculation leaves out thermal and zero-point expansion."]}, "run_times": {"this_property": ["Our DFT code, r²SCAN+rVV10 single point with Bader charges (64 atoms, 90 k-points): 47 s on 16 vCPUs (Intel Xeon)."]}}